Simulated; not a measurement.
{"formula": "Rh5Ir4Pt", "space_group": "P4/mmm", "property": "orbital make-up of the electronic states", "method": {"name": "r²SCAN, with Löwdin's projections of the states", "program": "our DFT code", "known_error": "In our tests on 61 crystals, our DFT code and VASP agreed within 0.05 eV on a centre and 1 point on a share nine times in ten, but another choice of orbitals often changes a share by 10 to 60% of itself, and typically moves a centre by 0.1 eV, or by 0.3 for an early metal's d and 0.7 for a metal's p."}, "notes": ["Our DFT code projects the states on free atoms' orbitals, made orthogonal by Löwdin's method, and our own script averages over energy, so counts and shares are approximate.", "A shell's centre is the mean energy of the middle 80% of its filled states, over all its element's atoms, and its marks are the means around their 10% and 90% points. Its count includes its share of the bonds, so a formally empty shell has one too.", "Energies are from the Fermi level, and states are counted down to −12 eV. A shell may have gaps between its marks, so its centre is a mean and needn't be a level. Weight in a distant band can pull a mark far out, and the centre too.", "Densities of states are of both spins, and are converged to about 5%, except beside narrow peaks and in dips. Those at the Fermi level are averaged over about 0.1 eV, so beside a steep edge they take in its tail.", "The rest of the states lies in shells that aren't named, such as most elements' outer s, or in no orbital, as between the atoms. Most metals' empty p shells aren't projected on, so their neighbours' counts and shares take in part of that weight.", "These states are calculated without spin–orbit coupling, which would split Ir 5d and Pt 5d."], "structure": {"cell": {"a": 2.704, "c": 19.224}, "sites": [["Rh", "1a", 0, 0, 0], ["Rh", "2g", 0, 0, 0.1989], ["Rh", "2g", 0, 0, 0.3954], ["Ir", "2h", 0.5, 0.5, 0.0992], ["Ir", "2h", 0.5, 0.5, 0.2989], ["Pt", "1d", 0.5, 0.5, 0.5]], "relaxed_in": "r²SCAN", "starting_structure": "a calculated one from the Alexandria database"}, "values": {"filled_shells": {"Rh 4d": {"electrons_per_atom": 8.1, "centre_eV": -3.32, "lower_mark_eV": -6.2, "upper_mark_eV": -0.8}, "Ir 5d": {"electrons_per_atom": 7.8, "centre_eV": -3.77, "lower_mark_eV": -6.4, "upper_mark_eV": -0.9}, "Pt 5d": {"electrons_per_atom": 8.8, "centre_eV": -3.72, "lower_mark_eV": -6.1, "upper_mark_eV": -1.0}}, "states_at_the_fermi_level_per_eV_per_atom": 1.09, "mean_states_per_eV_per_atom_in_ranges_from_the_fermi_level": {"−1.5 to 0 eV": 1.06, "−0.3 to 0 eV": 1.02, "0 to 0.3 eV": 1.25, "0 to 1.5 eV": 1.03}, "shares_at_the_fermi_level_percent": {"Rh 4d": 51, "Ir 5d": 37, "Pt 5d": 8, "the rest": 4}, "states_at_the_fermi_level_per_eV_per_atom_of_its_element": {"Rh 4d": 1.1, "Ir 5d": 1.02, "Pt 5d": 0.82}}, "ground_state": {"method": "r²SCAN", "program": "our DFT code", "energy_above_hull_meV_per_atom": 9, "magnetic_order": "none"}, "notes_on_the_results": {"notes": ["Within 1.5 eV of the Fermi level the density of states, per eV and atom and averaged over about 0.1 eV, is highest (1.53) at +0.40 eV. Within 1.5 eV of the Fermi level it is lowest (0.30) at the upper end of that range."]}, "run_times": {"this_property": ["Our DFT code, r²SCAN single point with density of states (10 atoms, 507 k-points, 2,304-point k-mesh for the density of states): 22 s on 16 vCPUs (AMD EPYC)."]}}